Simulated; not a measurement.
{"formula": "La3Cu2In", "space_group": "P4/mmm", "property": "a calculation that gave no result", "of": {"calculation": "magnetocrystalline anisotropy", "settings": {"functional": "r2SCAN", "self-consistent": false}}, "method": {"name": "magnetocrystalline anisotropy, for the crystal as relaxed in r²SCAN", "program": "dft"}, "caution": "The crystal's structure or ground state is in some doubt; see the notes after the results.", "structure": {"cell": {"a": 3.681, "c": 11.684}, "sites": [["La", "1a", 0, 0, 0], ["La", "2g", 0, 0, 0.3086], ["Cu", "2h", 0.5, 0.5, 0.151], ["In", "1d", 0.5, 0.5, 0.5]], "relaxed_in": "r²SCAN", "starting_structure": "a calculated one from the Alexandria database"}, "ground_state": {"method": "r²SCAN", "program": "dft", "energy_above_hull_meV_per_atom": 68, "magnetic_order": "ferromagnetic", "kind_of_order_is_decided_in_this_method": false}, "notes_on_the_results": {"notes": ["The anisotropy is not settled, since the spins' response to spin–orbit coupling could not be solved.", "The remaining notes are on the crystal's structure and ground state.", "The magnetic order is undecided, since a rougher run with opposed spins, which are slight within the atomic spheres, ended near or below parallel spins and wasn't followed up. DFT often gives a metal weak moments that the real one lacks, so this one's may not be real."]}, "run_times": {"this_calculation": ["r²SCAN single point with force-theorem magnetic anisotropy, stopped by an error (6 atoms, 288 k-points, spin-polarised): 26 s on 16 vCPUs (AMD EPYC)."]}}